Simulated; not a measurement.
{"material": "Im-3m Cr(100) on Pm-3m BaSnO₃(100)", "family": "metals on semiconductors and insulators", "design": {"substrate": "BaSnO3", "film": "Cr", "fit": 1}, "method": "One abrupt interface between two stoichiometric slabs in vacuum, at 0 K, with the film strained to the substrate. Indices are on the axes of each space group's standard setting. Each crystal was relaxed beforehand in r²SCAN+rVV10 in VASP. The learned potential PET-MAD ranked its faces and endings, and with D3 chose the arrangement, and but for magnetic metals and some other magnets set the film's thinning and inner displacements and each slab's far face, which DFT holds as they are. r²SCAN+rVV10 in our DFT code (PAW, 480 eV, dipole correction) relaxed up to 6 Å on each side of the interface, and the same atoms of each slab alone, for up to three pairs of endings. The values are those of the pair with the highest work of separation less the cost of its two cuts, which is the potential's less what the bare slabs gain in DFT. Band edges are those of the unstrained bulk crystals in HSE06, plus any spin–orbit shift from r²SCAN in VASP, lined up by the atoms' potentials in each slab's middle, and followed to the interface along any field there.", "check_against_measurements": {"summary": "The barriers were compared with published measurements on 249 pairs, whatever face was measured and with a pair's two barriers related by its measured gap, and were 0.45 eV off for electrons and 0.53 for holes (root mean square), with the largest misses on wide gaps. Their differences between two substrates under one metal beat predicting none, though for electrons only narrowly without the gaps of over 5 eV, but those between two metals on one substrate didn't: they were 0.44 eV off against 0.38, though 70% of those measured at 0.2 eV or more had the right sign. The works were compared with those of 62 pairs, mostly from liquid drops on ceramics or glass and then raised by 28% (the median by which the solid metals' calculated surface energies exceed their liquids' measured surface tensions), and were 0.76 J/m² too high on average, most of all on nitrides, SiC and diamond, and their differences were worse than predicting none (1.04 against 0.54 J/m²). The dipole is unchecked. Where two metals' barriers were calculated to differ by 0.65 eV or more, the measured difference was typically a third of that, so a ranking of metals is the calculation's, and may not hold in real contacts. The 25 electron barriers that were calculated at 0.6 eV or less, with 1.5 eV or more for holes, were 0.5 eV too low on average. About a fifth of the library was added after this comparison: most of its magnets, ordered alloys and semimetals, every crystal of over 24 atoms, and those with Pr, Nd or a noble gas. Eleven electron barriers with those metals, seven of them Cr's, were then 0.77 eV off, or 0.43 without Cr on BN, which was 2.2 eV too low. Three more were stopped unfinished.", "properties": {"electron barrier": {"bar": "missed, with an error in a change of substrate of 0.63 eV, against a bar of 0.40 and 1.31 for predicting no change", "least_change_taken_as_resolved": "0.65 eV"}, "hole barrier": {"bar": "missed, with an error in a change of substrate of 0.80 eV, against a bar of 0.40 and 1.71 for predicting no change", "least_change_taken_as_resolved": "0.8 eV"}}, "failed": {"a barrier's change between two metals on one substrate": "an error of 0.44 eV, against a bar of 0.40 and 0.38 for predicting no change", "work of separation": "an error in a change of 1.04 J/m², against a bar of 0.45 and 0.54 for predicting no change"}}, "known_limit": "Against measurements of liquid metals on crystals with a gap, this method's works of separation did worse than predicting no change. They are those of ideal, clean faces, and can be many times the measured ones, above all on diamond, SiC and nitrides.", "warnings": ["r²SCAN makes chromium's moments several times too large, and its real order is a spin-density wave, so these values needn't be real chromium's.", "Chromium's calculated lattice constant is 2.3% over the measured one, so the strains aren't real chromium's.", "Nothing tests how far the two crystals would react in time, or whether this interface could be grown. Other faces, endings or oxygen contents can give very different values."], "caution": "Some of these results are doubtful; see the notes after them.", "substrate": {"formula": "BaSnO3", "space_group": "Pm-3m", "lattice_lengths_A": [4.123, 4.123, 4.123], "face": "(100)", "cells_in_the_ending": 1, "outer_planes_before_relaxing": "SnO₂, BaO at 2.1 Å", "on_the_relaxed_bare_face": "each element's outermost atom lies at a depth of 0.0 Å for O, 0.0 Å for Sn and 2.0 Å for Ba", "hse06_gap_eV": 2.58, "r2scan_rvv10_gap_without_spin_orbit_coupling_eV": 1.63, "spin_orbit_coupling_included": true, "bare_ionisation_energy_eV": 6.92, "bare_electron_affinity_eV": 4.34}, "film": {"formula": "Cr", "space_group": "Im-3m", "lattice_lengths_A": [2.951, 2.951, 2.951], "face": "(100)", "cells_in_the_ending": 1, "outer_planes_before_relaxing": "Cr, Cr at 1.5 Å, Cr at 3.0 Å", "space_group_note": "The group is that without the spins. The cell was relaxed in a magnetic order of lower symmetry.", "note": "The lattice lengths are the unstrained crystal's, and the bare levels the strained film's.", "bare_work_function_eV": 3.84}, "fit": "2 cells of Cr(100) on 1 of BaSnO₃(100), with [01-1] along [010], in 17.0 Å² and 41 atoms; the film is strained by −1.2% and −1.2% in the plane and +1.3% along its normal", "values": {"electron_barrier_eV": -0.8, "hole_barrier_eV": 3.38, "work_of_separation_J_per_m2": 3.32, "shortest_distance_across_A": 2.02, "interface_dipole_eV": 0.3}, "standard_errors": {"electron_barrier_eV": 0.8, "hole_barrier_eV": 0.8, "interface_dipole_eV": 0.8}, "definitions": {"electron_barrier_eV": "The substrate's conduction edge less the Fermi level.", "hole_barrier_eV": "The Fermi level less the substrate's valence edge.", "work_of_separation_J_per_m2": "The energy to part the interface into two relaxed slabs, with the film still strained.", "shortest_distance_across_A": "The shortest distance between an atom of the substrate and one of the film.", "interface_dipole_eV": "How far joining raises the film's levels against the substrate's, from where a common vacuum level puts them.", "standard_errors": "Rough allowances for tied endings, a field in a slab, charge in r²SCAN's bands or a semimetal's gap on the k-mesh. They aren't statistical, and leave out the method's own error."}, "search": ["the learned potential PET-MAD, with D3's dispersion, relaxed 32 placings of 2 pairs of endings, and has a work of separation of 4.08 J/m² for this one", "BaSnO₃ ends, before relaxing and in one cell of its face, in SnO₂, BaO at 2.1 Å", "Cr ends, before relaxing and in one cell of its face, in Cr, Cr at 1.5 Å, Cr at 3.0 Å", "the potential has no spin, and was given V in place of Cr", "in the search, magnetic Cr kept its bulk's structure throughout"], "other_endings": [], "bonding": "shortest distance across 2.02 Å (Cr–O, the film's atom first); contacts within 1.17 times their covalent radii and 0.7 Å of both atoms' shortest: Cr–O 11.8 per nm² at 2.02 Å", "magnetism": ["bulk Cr is antiferromagnetic, with 2.7 µB on Cr, which came lowest from 3 collinear starts in VASP's r²SCAN before it was relaxed, by 293 meV for each magnetic atom; longer and non-collinear orders weren't tried, and the real crystal's may differ", "in our DFT code's spheres, which differ from VASP's, its magnetic atoms nearest the interface have 2.5 µB on Cr, against 3.2 µB on Cr at the bare face; inside the slab they have 2.4 µB on Cr", "Cr's cells are counted as magnetic ones, and its slab's moments needn't cancel", "with spins started as in the bulk, the joined cell has −0.3 µB, and its parts 0.0"], "moments_of_the_structures_atoms_bohr_magnetons": [0.0, 0.0, 0.0, 0.0, 0.0, -0.0, -0.0, 0.0, 0.0, 0.0, -0.0, -0.0, -0.0, 0.0, 0.0, -0.0, 0.0, 0.0, 0.0, 0.0, 0.0, 0.0, 0.01, 0.04, 0.04, -3.26, 2.62, -2.42, 2.44, -2.36, 2.43, -2.28, 2.52, -3.26, 2.62, -2.44, 2.44, -2.41, 2.43, -2.48, 2.52], "structure": {"cell_A": [[4.123, 0.0, 0.0], [0.0, 4.123, 0.0], [0.0, 0.0, 44.8]], "symbols": "Ba O Sn O O Ba O Sn O O Ba O Sn O O Ba O Sn O O Ba O Sn O O Cr Cr Cr Cr Cr Cr Cr Cr Cr Cr Cr Cr Cr Cr Cr Cr", "substrate_atoms": 25, "positions_from_the_learned_potential_A": [[0.0, 4.12, 7.05], [2.06, 2.06, 6.93], [2.06, 2.06, 8.97], [0.0, 2.06, 8.99], [2.06, 4.12, 8.99], [4.12, 4.12, 11.07], [2.06, 2.06, 11.04], [2.06, 2.06, 13.1], [0.0, 2.06, 13.1], [2.06, 0.0, 13.1], [0.0, 0.0, 15.17], [2.06, 2.06, 15.17], [2.06, 2.06, 17.23], [0.0, 2.06, 17.23], [2.06, 0.0, 17.23], [0.0, 0.0, 19.29], [2.06, 2.06, 19.29], [2.06, 2.06, 21.33], [0.0, 2.06, 21.42], [2.07, 0.0, 21.42], [0.0, 0.0, 23.34], [2.06, 2.06, 23.46], [2.07, 2.07, 25.47], [0.0, 2.07, 25.47], [2.07, 0.0, 25.47], [2.07, 2.07, 37.87], [2.07, 0.01, 36.37], [2.07, 2.07, 34.88], [2.07, 0.01, 33.39], [2.07, 2.07, 31.89], [2.07, 0.01, 30.4], [2.07, 2.07, 28.9], [2.07, 0.01, 27.41], [0.01, 0.01, 37.87], [0.01, 2.07, 36.37], [0.01, 0.01, 34.88], [0.01, 2.07, 33.39], [0.01, 0.01, 31.89], [0.01, 2.07, 30.4], [0.01, 0.01, 28.9], [0.01, 2.07, 27.41]], "relaxed_positions_A": [[0.0, 4.12, 7.05], [2.06, 2.06, 6.93], [2.06, 2.06, 8.97], [0.0, 2.06, 8.99], [2.06, 4.12, 8.99], [4.12, 4.12, 11.07], [2.06, 2.06, 11.04], [2.06, 2.06, 13.1], [0.0, 2.06, 13.1], [2.06, 0.0, 13.1], [0.0, 0.0, 15.17], [2.06, 2.06, 15.17], [2.06, 2.06, 17.23], [0.0, 2.06, 17.23], [2.06, 0.0, 17.23], [0.0, 0.0, 19.29], [2.06, 2.06, 19.29], [2.06, 2.06, 21.35], [0.0, 2.06, 21.37], [2.06, 0.0, 21.37], [0.0, 0.0, 23.4], [2.06, 2.06, 23.42], [2.07, 2.07, 25.47], [0.0, 2.07, 25.46], [2.07, 0.0, 25.46], [2.07, 2.07, 37.85], [2.07, 0.01, 36.35], [2.07, 2.07, 34.86], [2.07, 0.01, 33.36], [2.07, 2.07, 31.88], [2.07, 0.01, 30.41], [2.07, 2.07, 28.88], [2.07, 0.01, 27.49], [0.01, 0.01, 37.85], [0.01, 2.07, 36.35], [0.01, 0.01, 34.86], [0.01, 2.07, 33.36], [0.01, 0.01, 31.89], [0.01, 2.07, 30.41], [0.01, 0.01, 28.93], [0.01, 2.07, 27.49]], "largest_force_eV_per_A": 0.04}, "notes_on_the_results": {"warnings": ["The Fermi level has reached r²SCAN's own conduction band, whose carriers hold it back, so the barriers are less sure. The edges are read just behind the relaxed atoms.", "A negative barrier's size isn't reliable, since the edges were corrected after the charge had settled, and the k-mesh misses the band's extremum. It means that there is little or no barrier, and that the other is about the gap."]}, "run_times": ["structure search with the learned potential PET-MAD and D3 (41 atoms): 108 s on 16 vCPUs (Intel Xeon).", "r²SCAN+rVV10 potentials and edges of a bulk crystal in our DFT code (5 atoms): 8 s on 16 vCPUs (AMD EPYC).", "HSE06 band edges of a bulk crystal in our DFT code (5 atoms): 6 s on 16 vCPUs (AMD EPYC).", "r²SCAN+rVV10 relaxation of a slab in our DFT code, 3 runs (16 to 41 atoms): 20 to 171 s each on 16 vCPUs (AMD EPYC, Intel Xeon).", "r²SCAN+rVV10 single point of a slab in our DFT code, 3 runs (16 to 41 atoms): 8 to 204 s each on 16 vCPUs (AMD EPYC)."]}